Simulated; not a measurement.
{"formula": "C19H31ClN2O", "space_group": "P1", "property": "electric field gradients and quadrupole couplings", "method": {"name": "r²SCAN+rVV10", "program": "dft", "known_error": "In our tests on 74 crystals, 83 quadrupole couplings of various elements lay typically 10% from the measured ones, and within 25% four times in five, though small ones can be far off."}, "notes": ["The gradients are for atoms at rest. Vzz is the tensor's principal value of largest size. A coupling is the size of eQVzz/h, for the isotope's tabulated quadrupole moment Q (Stone, IAEA, INDC(NDS)-0833, 2021). A site's number counts its element's sites in the structure's order.", "Our tests had no ²H, and no ¹⁴N in a molecule. Where water or a CH₃, NH₃ or NH₄ group turns, a measured coupling is an average, and can be far smaller.", "The remaining notes are on the crystal's structure and ground state.", "In a crystal of molecules, the gap in r²SCAN+rVV10 was typically 35 to 45% narrower than by G₀W₀ in our tests."], "caution": "Some of these results are doubtful; see the notes after them.", "values": {"sites": {"C1": {"Vzz_1e21_V_per_m2": 2.96, "asymmetry": 0.1}, "C2": {"Vzz_1e21_V_per_m2": 4.01, "asymmetry": 0.18}, "C3": {"Vzz_1e21_V_per_m2": 3.85, "asymmetry": 0.31}, "C4": {"Vzz_1e21_V_per_m2": 0.85, "asymmetry": 0.83}, "C5": {"Vzz_1e21_V_per_m2": -1.17, "asymmetry": 0.66}, "C6": {"Vzz_1e21_V_per_m2": 3.53, "asymmetry": 0.39}, "C7": {"Vzz_1e21_V_per_m2": 2.93, "asymmetry": 0.45}, "C8": {"Vzz_1e21_V_per_m2": 0.42, "asymmetry": 0.18}, "C9": {"Vzz_1e21_V_per_m2": 3.18, "asymmetry": 0.03}, "C10": {"Vzz_1e21_V_per_m2": 2.99, "asymmetry": 0.14}, "C11": {"Vzz_1e21_V_per_m2": -0.45, "asymmetry": 0.81}, "C12": {"Vzz_1e21_V_per_m2": -0.48, "asymmetry": 0.53}, "C13": {"Vzz_1e21_V_per_m2": 2.96, "asymmetry": 0.24}, "C14": {"Vzz_1e21_V_per_m2": 2.27, "asymmetry": 0.74}, "C15": {"Vzz_1e21_V_per_m2": 3.96, "asymmetry": 0.32}, "C16": {"Vzz_1e21_V_per_m2": 0.87, "asymmetry": 0.37}, "C17": {"Vzz_1e21_V_per_m2": 1.02, "asymmetry": 0.19}, "C18": {"Vzz_1e21_V_per_m2": 0.71, "asymmetry": 0.79}, "C19": {"Vzz_1e21_V_per_m2": 3.32, "asymmetry": 0.06}, "H1": {"Vzz_1e21_V_per_m2": 2.71, "asymmetry": 0.02, "isotope": "2H", "quadrupole_coupling_size_MHz": 0.187, "highest_NQR_line_MHz": 0.141}, "H2": {"Vzz_1e21_V_per_m2": 2.75, "asymmetry": 0.03, "isotope": "2H", "quadrupole_coupling_size_MHz": 0.19, "highest_NQR_line_MHz": 0.144}, "H3": {"Vzz_1e21_V_per_m2": 2.77, "asymmetry": 0.06, "isotope": "2H", "quadrupole_coupling_size_MHz": 0.191, "highest_NQR_line_MHz": 0.146}, "H4": {"Vzz_1e21_V_per_m2": 2.6, "asymmetry": 0.06, "isotope": "2H", "quadrupole_coupling_size_MHz": 0.18, "highest_NQR_line_MHz": 0.137}, "H5": {"Vzz_1e21_V_per_m2": 2.69, "asymmetry": 0.07, "isotope": "2H", "quadrupole_coupling_size_MHz": 0.186, "highest_NQR_line_MHz": 0.143}, "H6": {"Vzz_1e21_V_per_m2": 2.71, "asymmetry": 0.03, "isotope": "2H", "quadrupole_coupling_size_MHz": 0.187, "highest_NQR_line_MHz": 0.142}, "H7": {"Vzz_1e21_V_per_m2": 2.2, "asymmetry": 0.02, "isotope": "2H", "quadrupole_coupling_size_MHz": 0.152, "highest_NQR_line_MHz": 0.115}, "H8": {"Vzz_1e21_V_per_m2": 2.7, "asymmetry": 0.03, "isotope": "2H", "quadrupole_coupling_size_MHz": 0.186, "highest_NQR_line_MHz": 0.141}, "H9": {"Vzz_1e21_V_per_m2": 2.74, "asymmetry": 0.04, "isotope": "2H", "quadrupole_coupling_size_MHz": 0.19, "highest_NQR_line_MHz": 0.144}, "H10": {"Vzz_1e21_V_per_m2": 3.14, "asymmetry": 0.16, "isotope": "2H", "quadrupole_coupling_size_MHz": 0.217, "highest_NQR_line_MHz": 0.171}, "H11": {"Vzz_1e21_V_per_m2": 2.64, "asymmetry": 0.02, "isotope": "2H", "quadrupole_coupling_size_MHz": 0.183, "highest_NQR_line_MHz": 0.138}, "H12": {"Vzz_1e21_V_per_m2": 2.59, "asymmetry": 0.05, "isotope": "2H", "quadrupole_coupling_size_MHz": 0.179, "highest_NQR_line_MHz": 0.136}, "H13": {"Vzz_1e21_V_per_m2": 2.8, "asymmetry": 0.03, "isotope": "2H", "quadrupole_coupling_size_MHz": 0.194, "highest_NQR_line_MHz": 0.147}, "H14": {"Vzz_1e21_V_per_m2": 2.77, "asymmetry": 0.06, "isotope": "2H", "quadrupole_coupling_size_MHz": 0.192, "highest_NQR_line_MHz": 0.147}, "H15": {"Vzz_1e21_V_per_m2": 2.8, "asymmetry": 0.02, "isotope": "2H", "quadrupole_coupling_size_MHz": 0.193, "highest_NQR_line_MHz": 0.146}, "H16": {"Vzz_1e21_V_per_m2": 2.77, "asymmetry": 0.06, "isotope": "2H", "quadrupole_coupling_size_MHz": 0.192, "highest_NQR_line_MHz": 0.147}, "H17": {"Vzz_1e21_V_per_m2": 2.77, "asymmetry": 0.03, "isotope": "2H", "quadrupole_coupling_size_MHz": 0.192, "highest_NQR_line_MHz": 0.145}, "H18": {"Vzz_1e21_V_per_m2": 2.76, "asymmetry": 0.08, "isotope": "2H", "quadrupole_coupling_size_MHz": 0.191, "highest_NQR_line_MHz": 0.147}, "H19": {"Vzz_1e21_V_per_m2": 2.68, "asymmetry": 0.04, "isotope": "2H", "quadrupole_coupling_size_MHz": 0.185, "highest_NQR_line_MHz": 0.14}, "H20": {"Vzz_1e21_V_per_m2": 2.73, "asymmetry": 0.03, "isotope": "2H", "quadrupole_coupling_size_MHz": 0.189, "highest_NQR_line_MHz": 0.143}, "H21": {"Vzz_1e21_V_per_m2": 2.49, "asymmetry": 0.06, "isotope": "2H", "quadrupole_coupling_size_MHz": 0.172, "highest_NQR_line_MHz": 0.132}, "H22": {"Vzz_1e21_V_per_m2": 2.89, "asymmetry": 0.06, "isotope": "2H", "quadrupole_coupling_size_MHz": 0.2, "highest_NQR_line_MHz": 0.152}, "H23": {"Vzz_1e21_V_per_m2": 2.74, "asymmetry": 0.03, "isotope": "2H", "quadrupole_coupling_size_MHz": 0.189, "highest_NQR_line_MHz": 0.143}, "H24": {"Vzz_1e21_V_per_m2": 2.72, "asymmetry": 0.06, "isotope": "2H", "quadrupole_coupling_size_MHz": 0.188, "highest_NQR_line_MHz": 0.144}, "H25": {"Vzz_1e21_V_per_m2": 2.73, "asymmetry": 0.02, "isotope": "2H", "quadrupole_coupling_size_MHz": 0.188, "highest_NQR_line_MHz": 0.142}, "H26": {"Vzz_1e21_V_per_m2": 2.79, "asymmetry": 0.04, "isotope": "2H", "quadrupole_coupling_size_MHz": 0.193, "highest_NQR_line_MHz": 0.147}, "H27": {"Vzz_1e21_V_per_m2": 2.74, "asymmetry": 0.06, "isotope": "2H", "quadrupole_coupling_size_MHz": 0.189, "highest_NQR_line_MHz": 0.145}, "H28": {"Vzz_1e21_V_per_m2": 2.68, "asymmetry": 0.1, "isotope": "2H", "quadrupole_coupling_size_MHz": 0.185, "highest_NQR_line_MHz": 0.144}, "H29": {"Vzz_1e21_V_per_m2": 2.79, "asymmetry": 0.03, "isotope": "2H", "quadrupole_coupling_size_MHz": 0.193, "highest_NQR_line_MHz": 0.146}, "H30": {"Vzz_1e21_V_per_m2": 2.68, "asymmetry": 0.03, "isotope": "2H", "quadrupole_coupling_size_MHz": 0.185, "highest_NQR_line_MHz": 0.14}, "H31": {"Vzz_1e21_V_per_m2": 2.73, "asymmetry": 0.09, "isotope": "2H", "quadrupole_coupling_size_MHz": 0.189, "highest_NQR_line_MHz": 0.146}, "O": {"Vzz_1e21_V_per_m2": -15.0, "asymmetry": 0.23, "isotope": "17O", "quadrupole_coupling_size_MHz": 9.29, "highest_NQR_line_MHz": 2.76}, "N1": {"Vzz_1e21_V_per_m2": -2.67, "asymmetry": 0.03, "isotope": "14N", "quadrupole_coupling_size_MHz": 1.32, "highest_NQR_line_MHz": 1.0}, "N2": {"Vzz_1e21_V_per_m2": -7.51, "asymmetry": 0.3, "isotope": "14N", "quadrupole_coupling_size_MHz": 3.71, "highest_NQR_line_MHz": 3.06}, "Cl": {"Vzz_1e21_V_per_m2": 2.26, "asymmetry": 0.98, "isotope": "35Cl", "quadrupole_coupling_size_MHz": 4.46, "highest_NQR_line_MHz": 2.56}}}, "structure": {"cell": {"a": 7.173, "b": 7.176, "c": 9.733, "alpha": 102.44, "beta": 95.29, "gamma": 110.61}, "sites": [["C", "1a", 0, 0, 0], ["C", "1a", 0.0054, 0.4328, 0.2394], ["C", "1a", 0.0811, 0.3316, 0.4657], ["C", "1a", 0.1756, 0.5405, 0.168], ["C", "1a", 0.2785, 0.5222, 0.5251], ["C", "1a", 0.2817, 0.7298, 0.5094], ["C", "1a", 0.3793, 0.6631, 0.2704], ["C", "1a", 0.5161, 0.3695, 0.9314], ["C", "1a", 0.6132, 0.8955, 0.8476], ["C", "1a", 0.65, 0.9535, 0.9963], ["C", "1a", 0.7137, 0.3624, 0.7295], ["C", "1a", 0.7245, 0.415, 0.8906], ["C", "1a", 0.7701, 0.8908, 0.7749], ["C", "1a", 0.843, 0.0057, 0.0738], ["C", "1a", 0.871, 0.059, 0.2353], ["C", "1a", 0.8957, 0.347, 0.5231], ["C", "1a", 0.9096, 0.893, 0.2939], ["C", "1a", 0.919, 0.3932, 0.6856], ["C", "1a", 0.9636, 0.9439, 0.851], ["H", "1a", 0.0253, 0.5522, 0.7353], ["H", "1a", 0.0621, 0.8991, 0.2855], ["H", "1a", 0.0849, 0.9393, 0.7934], ["H", "1a", 0.1126, 0.2051, 0.4942], ["H", "1a", 0.1513, 0.0401, 0.0587], ["H", "1a", 0.1282, 0.6451, 0.1202], ["H", "1a", 0.1752, 0.2539, 0.2765], ["H", "1a", 0.1948, 0.4289, 0.08], ["H", "1a", 0.3069, 0.5391, 0.6401], ["H", "1a", 0.3672, 0.9373, 0.3927], ["H", "1a", 0.401, 0.4868, 0.4819], ["H", "1a", 0.448, 0.5586, 0.2967], ["H", "1a", 0.4165, 0.2083, 0.8816], ["H", "1a", 0.4815, 0.7616, 0.216], ["H", "1a", 0.4448, 0.4666, 0.8949], ["H", "1a", 0.4635, 0.8611, 0.7893], ["H", "1a", 0.5238, 0.3956, 0.047], ["H", "1a", 0.5296, 0.9652, 0.0533], ["H", "1a", 0.6093, 0.2015, 0.682], ["H", "1a", 0.6475, 0.4571, 0.6838], ["H", "1a", 0.7344, 0.0784, 0.2647], ["H", "1a", 0.7428, 0.8479, 0.6586], ["H", "1a", 0.7986, 0.3253, 0.9347], ["H", "1a", 0.7665, 0.2011, 0.4769], ["H", "1a", 0.8207, 0.5783, 0.9375], ["H", "1a", 0.8015, 0.7427, 0.2293], ["H", "1a", 0.8532, 0.4641, 0.4885], ["H", "1a", 0.8625, 0.3577, 0.1639], ["H", "1a", 0.8907, 0.9059, 0.4052], ["H", "1a", 0.9813, 0.2912, 0.7252], ["H", "1a", 0.9839, 0.5432, 0.3259], ["O", "1a", 0.2232, 0.8377, 0.5975], ["N", "1a", 0.0415, 0.2704, 0.3019], ["N", "1a", 0.3625, 0.7959, 0.4002], ["Cl", "1a", 0.4375, 0.1927, 0.2785]], "relaxed_in": "r²SCAN+rVV10", "starting_structure": "a measured one from the Crystallography Open Database"}, "ground_state": {"method": "r²SCAN+rVV10", "program": "dft", "energy_above_hull_meV_per_atom": 109, "magnetic_order": "none"}, "notes_on_the_results": {"notes": ["By Löwdin's projections, Cl's p orbital along the axis of Vzz holds 1.85 electrons, and the two across it 1.92 each on average. These counts move charge from anions to cations, so they compare only between sites with like neighbours, and to about 0.03 electron. In our tests an imbalance of under 0.2 electron followed the gradient poorly.", "Where the asymmetry is near 1, Vzz's sign and axis say little."]}, "run_times": {"this_property": ["r²SCAN+rVV10 single point with electric field gradients (54 atoms, 100 k-points): 32 s on 16 vCPUs (AMD EPYC).", "r²SCAN+rVV10 single point (54 atoms, 100 k-points): 41 s on 16 vCPUs (AMD EPYC).", "Together these used 19 vCPU-minutes."]}}